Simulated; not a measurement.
{"formula": "LaAuZnP2", "space_group": "P3m1", "property": "spin–orbit splittings at the band edges", "method": {"name": "r²SCAN with spin–orbit coupling", "program": "dft", "known_error": "In our tests on 11 semiconductors with no atom heavier than tellurium, r²SCAN's split-off energies were typically 5% under the measured ones (in Carrier and Wei, arXiv:cond-mat/0403409), while its gaps are usually too narrow, and its spin splittings have had only one test against measurement (Sakano et al., arXiv:1205.3005)."}, "notes": ["The bands, and so the gap, were made self-consistent with spin–orbit coupling, with no atom moved.", "Coordinates of k are in the reciprocal axes of the conventional cell.", "The remaining notes are on the crystal's structure and ground state.", "The ground state's two gaps alone don't show whether spin–orbit coupling has inverted the bands."], "caution": "Some of these results are doubtful; see the notes after them.", "structure": {"cell": {"a": 4.189, "c": 6.857}, "sites": [["La", "1a", 0, 0, 0], ["Au", "1b", "1/3", "2/3", 0.3318], ["Zn", "1c", "2/3", "1/3", 0.6159], ["P", "1b", "1/3", "2/3", 0.7302], ["P", "1c", "2/3", "1/3", 0.2534]], "relaxed_in": "r²SCAN", "starting_structure": "a calculated one, made by putting other elements into a structure from the Materials Project or the Crystallography Open Database and relaxing it with the learned potential PET-OMat"}, "values": {"r²SCAN_gap_without_the_coupling_eV": 0.09, "r²SCAN_gap_with_the_coupling_eV": 0.06, "valence_top_at": "near k = (0, 0.01, 0.02)", "conduction_bottom_at": "near k = (0.49, 0.01, 0.5)", "valence_spin_splitting_meV": 40, "valence_spin_splitting_coefficient_α_eV_Å": 0.92, "conduction_spin_splitting_meV": 14, "conduction_spin_splitting_coefficient_α_eV_Å": 0.34}, "ground_state": {"method": "r²SCAN", "program": "dft", "energy_above_hull_meV_per_atom": 36, "magnetic_order": "none"}, "notes_on_the_results": {"notes": ["r²SCAN's gap with the coupling, 0.06 eV, is well under HSE06's with spin–orbit coupling, 0.23, which can make the spin splittings many times too large.", "Without the coupling, neither edge is a threefold level that lies clear of the other bands, so no split-off energy is given.", "Spins at the valence edge: the band's two branches lie 40 meV apart. The edge lies 0.031 Å⁻¹ from Γ, where time reversal makes them meet, and 12 meV higher than the band there. Near Γ they part by 2αk, with a linear coefficient α of 0.92 eV Å across [0 0 1] and next to nothing along it. The edge's offset is partly in a direction with less splitting, and parts the levels only as 0.024 Å⁻¹ would at the largest α. The spins circle round the point at right angles to k, in Rashba's pattern. Their component along any one axis makes up at most 50% of their squared length, with each direction of k weighted by its splitting squared. Rashba's pattern makes up 100% of the spins' squared length, with the same weights.", "Spins at the conduction edge: the band's two branches lie 14 meV apart. The edge lies 0.021 Å⁻¹ from L, where time reversal makes them meet, and 2.9 meV lower than the band there. Near L they part by 2αk, with a linear coefficient α of 0.34 eV Å along [0 1 0], 0.26 along [2 1 −3], and next to nothing at right angles to both. The spins mix Rashba's pattern with Dresselhaus's. Their component along any one axis makes up at most 65% of their squared length, with each direction of k weighted by its splitting squared. The points that are equivalent to it, or nearly, have other axes, and over them all the share is 44%. Rashba's pattern makes up 54% of the spins' squared length, with the same weights.", "The remaining notes are on the crystal's structure and ground state.", "In r²SCAN, a gap as narrow as this crystal's is often half the real one, or less."]}, "run_times": {"this_property": ["r²SCAN+SOC single point with band energies (5 atoms, 196 k-points, with a search for the band edges over many further k-points): 12 s on 16 vCPUs (AMD EPYC)."]}}